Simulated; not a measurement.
{"formula": "CaRuSn2", "space_group": "Cmcm", "property": "Bader charges", "method": {"name": "r²SCAN, with Bader's analysis of the density", "program": "our DFT code", "known_error": "In our tests on over 100 crystals, our DFT code's and VASP's mean charges of an element differed by 0.01 e in the median, and by about 0.3 e at most, in perchlorates, where our DFT code's match a calculation with all the electrons."}, "notes": ["A Bader charge is not an oxidation state: in a salt it's usually smaller, and in an alloy it also counts how the atoms share the space.", "Our own script averages the atoms' charges, and gives any maximum of the density on a bond between two like atoms of a non-metal or metalloid to those atoms.", "Electrons between the atoms, as in an electride, count as an atom's unless the density has a maximum there.", "The values leave out spin–orbit coupling."], "structure": {"cell": {"a": 4.309, "b": 10.938, "c": 7.585}, "sites": [["Ca", "4c", 0, 0.0641, 0.25], ["Ru", "4c", 0, 0.7878, 0.25], ["Sn", "8f", 0, 0.3519, 0.0476]], "relaxed_in": "r²SCAN", "starting_structure": "a calculated one from the Alexandria database"}, "values": {"mean_charges_e": {"Ca": 1.38, "Ru": -1.09, "Sn": -0.14}, "mean_basin_volumes_Å3": {"Ca": 14.1, "Ru": 23.3, "Sn": 26.0}}, "ground_state": {"method": "r²SCAN", "program": "our DFT code", "energy_above_hull_meV_per_atom": 14, "magnetic_order": "none"}, "run_times": {"this_property": ["Our DFT code, r²SCAN single point with Bader charges (8 atoms, 540 k-points): 33 s on 4 vCPUs (AMD EPYC)."]}}